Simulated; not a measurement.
{"formula": "Y3Zn4Sn4", "space_group": "Immm", "property": "orbital make-up of the electronic states", "method": {"name": "r²SCAN, with Löwdin's projections of the states", "program": "our DFT code", "known_error": "In our tests on 61 crystals, our DFT code and VASP agreed within 0.05 eV on a centre and 1 point on a share nine times in ten, but another choice of orbitals often changes a share by 10 to 60% of itself, and typically moves a centre by 0.1 eV, or by 0.3 for an early metal's d and 0.7 for a metal's p."}, "notes": ["Our DFT code projects the states on free atoms' orbitals, made orthogonal by Löwdin's method, and our own script averages over energy, so counts and shares are approximate.", "A shell's centre is the mean energy of the middle 80% of its filled states, over all its element's atoms, and its marks are the means around their 10% and 90% points. Its count includes its share of the bonds, so a formally empty shell has one too.", "In our tests against measurement (in arXiv:1505.05245 and arXiv:2007.11150), r²SCAN put the d states of Zn and Cd 1.6 to 3.2 eV too high.", "Energies are from the Fermi level, and states are counted down to −17 eV. A shell may have gaps between its marks, so its centre is a mean and needn't be a level. Weight in a distant band can pull a mark far out, and the centre too.", "Densities of states are of both spins, and are converged to about 5%, except beside narrow peaks and in dips. Those at the Fermi level are averaged over about 0.1 eV, so beside a steep edge they take in its tail.", "The rest of the states lies in shells that aren't named, such as most elements' outer s, or in no orbital, as between the atoms. Most metals' empty p shells aren't projected on, so their neighbours' counts and shares take in part of that weight.", "The d shell of Y is wide enough to take in part of the neighbours' states, so its weight in the filled states and at the Fermi level can be too high.", "These states are calculated without spin–orbit coupling, which would split Sn 5p.", "The remaining notes are on the crystal's structure and ground state.", "r²SCAN puts grey tin, the reference for Sn, about 0.1 eV per atom too far below white tin, the metal (against the real difference in Mehl et al., arXiv:2010.07168). So a metal's formation energy can be about 0.1 eV too high for each Sn atom, as our fit to measured intermetallics also finds, with a wide scatter. That changes its energy above the hull only where elemental Sn is a competing phase."], "values": {"filled_shells": {"Y 4d": {"electrons_per_atom": 2.3, "centre_eV": -2.21, "lower_mark_eV": -7.0, "upper_mark_eV": -0.3}, "Zn 3d": {"electrons_per_atom": 9.9, "centre_eV": -8.12, "lower_mark_eV": -8.5, "upper_mark_eV": -7.8}, "Sn 5s": {"electrons_per_atom": 1.4, "centre_eV": -8.48, "lower_mark_eV": -10.2, "upper_mark_eV": -4.2}, "Sn 5p": {"electrons_per_atom": 3.5, "centre_eV": -3.3, "lower_mark_eV": -6.7, "upper_mark_eV": -1.3}}, "states_at_the_fermi_level_per_eV_per_atom": 0.29, "mean_states_per_eV_per_atom_in_ranges_from_the_fermi_level": {"−1.5 to 0 eV": 0.36, "−0.3 to 0 eV": 0.33, "0 to 0.3 eV": 0.23, "0 to 1.5 eV": 0.44}, "shares_at_the_fermi_level_percent": {"Y 4d": 64, "Sn 5p": 18, "Sn 5s": 1, "Zn 3d": 1, "the rest": 16}, "states_at_the_fermi_level_per_eV_per_atom_of_its_element": {"Y 4d": 0.67, "Zn 3d": 0.008, "Sn 5s": 0.011, "Sn 5p": 0.14}}, "structure": {"cell": {"a": 4.189, "b": 4.435, "c": 26.9}, "sites": [["Y", "2a", 0, 0, 0], ["Y", "4j", 0.5, 0, 0.3571], ["Zn", "4i", 0, 0, 0.2528], ["Zn", "4j", 0.5, 0, 0.0953], ["Sn", "4i", 0, 0, 0.4489], ["Sn", "4j", 0.5, 0, 0.1897]], "relaxed_in": "r²SCAN", "starting_structure": "a guess, made by putting other elements into a known structure and scaling its cell"}, "ground_state": {"method": "r²SCAN", "program": "our DFT code", "energy_above_hull_meV_per_atom": 134, "magnetic_order": "none"}, "notes_on_the_results": {"notes": ["Within 1.5 eV of the Fermi level the density of states, per eV and atom and averaged over about 0.1 eV, is highest (0.71) at +1.40 eV. Within 1.5 eV of the Fermi level it is lowest (0.21) at +0.20 eV."]}, "run_times": {"this_property": ["Our DFT code, r²SCAN single point with density of states (11 atoms, 9×9×9 k-mesh, 16×16×16 k-mesh for the density of states): 2.2 min on 16 vCPUs (Intel Xeon)."]}}